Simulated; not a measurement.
{"material": "amorphous Si₆₁Al₁₅Mg₁₃Zr₁₁ oxynitride with 45% N", "nominal_atomic_percent": {"Al": 6.08, "Mg": 5.27, "N": 26.75, "O": 32.69, "Si": 24.74, "Zr": 4.46}, "how_its_cells_were_made": "The learned potential PET-MAD-S 1.6 cooled 6 melts of about 99 atoms (starting temperature 3600 to 4100 K) at 80 to 91 K/ps, with its pressure corrected to DFT's, to 45% of their starting temperature, and then to 300 K in a few ps. VASP, in r²SCAN+rVV10 without spin, then relaxed each glass's atoms and volume at 0 K. Springs kept the hot anions from pairing. So fast a quench leaves more disorder than a real glass has, and the composition may really crystallise or unmix.", "cell": "Number 2 of 6. One cell's values scatter about the glass's.", "atoms_in_the_cell": {"Al": 6, "Mg": 5, "N": 26, "O": 33, "Si": 24, "Zr": 5}, "structure": {"method": "A learned potential's quench, last relaxed in r²SCAN+rVV10 by our DFT code.", "cubic_cell_side_angstrom": 10.501, "positions_angstrom": {"Al": [[7.34, 5.31, 9.15], [5.35, 0.58, 8.25], [3.11, 6.34, 3.38], [7.33, 8.89, 2.11], [6.24, 8.3, 9.79], [2.3, 5.07, 0.51]], "Mg": [[7.94, 9.08, 7.76], [1.04, 0.46, 5.75], [8.91, 8.71, 4.99], [10.15, 3.81, 0.56], [2.2, 8.72, 1.89]], "N": [[6.35, 1.56, 7.1], [8.66, 10.25, 1.82], [0.92, 2.14, 4.52], [5.46, 0.74, 4.52], [6.88, 8.52, 3.94], [9.02, 6.01, 9.81], [7.77, 10.15, 5.84], [1.03, 4.83, 9.66], [0.41, 7.17, 8.06], [5.7, 8.53, 1.06], [3.33, 1.92, 3.58], [8.11, 7.29, 1.57], [2.81, 10.21, 5.2], [3.06, 6.47, 1.49], [5.7, 3.57, 5.1], [9.93, 2.82, 8.77], [0.3, 6.76, 5.27], [7.29, 2.35, 1.98], [7.35, 4.45, 7.48], [5.8, 6.45, 9.51], [2.49, 8.06, 6.52], [9.89, 5.06, 7.35], [3.92, 4.51, 10.05], [2.07, 2.33, 9.7], [8.96, 2.42, 6.24], [2.17, 5.0, 4.2]], "O": [[10.3, 8.39, 0.56], [3.86, 2.09, 6.38], [3.39, 9.96, 0.43], [3.75, 2.55, 1.25], [7.21, 3.9, 10.17], [0.26, 9.31, 5.11], [1.7, 3.53, 7.18], [8.66, 0.48, 8.08], [5.86, 4.47, 1.86], [6.11, 6.26, 5.73], [3.8, 10.23, 7.73], [5.56, 0.64, 1.69], [2.16, 7.81, 3.73], [6.12, 9.58, 8.64], [8.63, 4.62, 1.71], [8.03, 8.44, 9.67], [7.68, 5.98, 3.78], [10.38, 0.31, 10.06], [3.85, 9.68, 2.85], [1.94, 8.88, 9.15], [0.84, 0.65, 7.75], [1.43, 3.93, 1.6], [3.17, 6.66, 8.7], [10.02, 2.11, 1.62], [5.17, 8.98, 5.93], [4.96, 6.58, 3.37], [4.5, 1.57, 9.42], [4.74, 4.9, 7.38], [1.03, 10.38, 1.83], [8.64, 7.61, 6.64], [10.31, 6.12, 2.81], [8.88, 1.63, 3.88], [9.89, 4.27, 4.49]], "Si": [[8.96, 7.5, 0.12], [3.68, 2.8, 10.14], [9.94, 6.65, 6.71], [7.92, 1.1, 6.68], [1.15, 3.38, 8.7], [5.37, 2.07, 5.81], [1.39, 8.13, 5.14], [6.32, 9.78, 5.04], [2.01, 7.66, 8.11], [7.26, 3.82, 1.25], [3.78, 0.36, 4.06], [3.62, 9.33, 6.34], [4.67, 9.87, 1.42], [8.66, 1.43, 2.28], [6.06, 4.72, 6.35], [0.51, 5.45, 4.18], [10.16, 10.0, 0.99], [8.71, 6.04, 2.53], [6.36, 6.85, 4.25], [4.4, 5.61, 8.79], [10.39, 5.77, 8.86], [10.06, 1.09, 8.67], [8.91, 3.7, 7.42], [9.8, 2.64, 4.75]], "Zr": [[2.54, 3.24, 5.36], [1.66, 2.08, 2.29], [2.49, 0.24, 9.23], [5.28, 2.42, 2.69], [5.04, 6.27, 1.16]]}}, "density": {"method": "The volume that VASP's r²SCAN+rVV10 gave after the learned potential's quench.", "known_error": "It was 4% from the measured density (root mean square) in 45 oxide glasses and dense films.", "g_per_cm3": 3.31}, "thermal_conductivity": {"method": "Calculated by the harmonic theory of Allen and Feldman, in r²SCAN+rVV10 without spin, by our plane-wave PAW DFT code. That relaxed the cell's atoms again at its volume, to 0.003 eV/Å, and found its force constants by perturbation theory, at 500 eV and Γ. They were interpolated to 4×4×4 wavevectors, with the long-ranged forces of the Born charges. A mode's diffusivity sums its couplings to the others by the heat flux, and we gave that sum's delta function a Gaussian's standard deviation of 1.6 meV, which is four spacings of the lower half of the modes. The modes have Bose–Einstein statistics, and the structure is frozen at every temperature. Anharmonicity, the long free paths of sound waves, any electrons' heat and a film's interfaces are left out.", "known_error": "It usually reads low, and it failed its check on films. For about 55 bulk oxide glasses at room temperature, it gave a median 0.8 of the measured value, and 0.65 to 1.1 for eight in ten. About a quarter of those were measured as diffusivities, which we multiplied by our own heat capacities. For 19 oxide and nitride films the median was 0.8 too, but that range was 0.5 to 1.6, and it predicted the changes between one laboratory's films no better than assuming none. In–Zn and In–Ga–Zn oxides read 0.45 to 0.75, and no oxide of Hf or Zr could be checked. Other temperatures are nearly unchecked, and the cold values can be much lower still, as Si₃N₄'s was at 100 K.", "at_300_k_w_per_m_k": 1.11, "along_x_y_and_z_at_300_k_w_per_m_k": [1.1, 1.18, 1.06], "by_temperature_w_per_m_k": {"100 K": 0.463, "150 K": 0.71, "200 K": 0.888, "250 K": 1.02, "300 K": 1.11, "400 K": 1.24, "500 K": 1.31, "600 K": 1.36}}, "dielectric_response": {"method": "Perturbation theory in r²SCAN+rVV10 by our DFT code, on a shifted 2×2×2 mesh, with the ions' part from the harmonic modes at Γ. One soft mode can dominate that part in a cell.", "known_error": "These weren't themselves checked against measurements. In 356 oxide cells both constants were a median 2% above those of a method in VASP, whose static constant erred by about 25% against measured oxides. That one was 1.6 to 1.8 times too high for five of nine films with much La or Zr, and only 0.4 to 0.6 of the four highest measured constants, those of Nb₂O₅, SrTa₂O₆, LaLuO₃ and a bismuth borate.", "electronic_dielectric_constant": 3.56, "static_dielectric_constant": 9.17, "mean_born_charges_e": {"Al": 2.72, "Mg": 2.19, "N": -2.37, "O": -2.02, "Si": 3.27, "Zr": 4.51}}, "run_times": ["r²SCAN+rVV10 relaxation, perturbation theory with a field and Allen–Feldman sums in our DFT code (99 atoms): 386 s on 16 vCPUs (AMD EPYC)."]}